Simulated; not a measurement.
{"formula": "WMoS4", "space_group": "P-3m1", "property": "point defect", "of": {"defect": "Mo on W's site"}, "method": {"name": "r²SCAN+rVV10 supercell at one k-point, searched from several starting structures in PBEsol, corrected for its size, and set against HSE06's band edges", "program": "VASP 6.6.1, with our DFT code for the band edges and the permittivity, and pydefect 0.10.1 for the correction", "known_error": "This sort of defect wasn't checked systematically, but donors' levels deeper than 0.1 eV were 0.4 eV from measured ones on average, and anion vacancies' 0.6 eV; formation energies were 0.5 eV off for Schottky and Frenkel pairs, nearly all in halides, and a like calculation of neutral oxygen vacancies was 0.8 eV off."}, "notes": ["Charges from +2 to −2 were calculated, in a supercell of 108 atoms whose images lie 9.5 Å apart. There, at one mean-value k-point, away from Γ, VASP relaxed 13 defect structures with PBEsol, and then, with r²SCAN+rVV10, the best at each charge that the defect held. A relaxation stops, often at its first step in the second functional, once it is predicted to gain under 4 meV more in the first or 8 meV in the second, and that gain is counted. One that runs out of steps may have up to 50 meV left. The size correction (after Kumagai and Oba) uses a static permittivity of 5.6 to 14.0 by axis.", "Where Mo has a partly filled d or f shell, its levels are less sure, since r²SCAN misplaces such a shell.", "An electron that might trap itself beside it wasn't sought. Only the nearest neighbours are listed, so longer bonds may be left out."], "caution": "The crystal's structure or ground state is in some doubt; see the notes after the results.", "values": {"host_band_gap_eV": 1.35, "stable_charges": [0], "transition_levels": [], "formation_energy_with_fermi_level_at_valence_band_top_eV": {"0": -0.06}, "formation_energy_with_fermi_level_in_mid_gap_eV": -0.06, "growth_for_these_energies": {"favours_the_defect": "most", "chemical_potentials_from_elements_at_0_K_eV": {"Mo": -0.23, "W": 0.0}, "in_equilibrium_with": ["solid MoS₂ from the Materials Project"]}}, "structure": {"cell": {"a": 3.172, "c": 24.925}, "sites": [["W", "2d", "1/3", "2/3", 0.1253], ["Mo", "2d", "1/3", "2/3", 0.6247], ["S", "2d", "1/3", "2/3", 0.3128], ["S", "2d", "1/3", "2/3", 0.4377], ["S", "2d", "1/3", "2/3", 0.8121], ["S", "2d", "1/3", "2/3", 0.9374]], "relaxed_in": "r²SCAN+rVV10", "starting_structure": "a calculated one from the Alexandria database"}, "ground_state": {"method": "r²SCAN+rVV10", "program": "our DFT code", "energy_above_hull_meV_per_atom": 0, "magnetic_order": "none"}, "notes_on_the_results": {"notes": ["Aligned by the mean electrostatic potential, HSE06's valence-band top lies 0.25 eV below r²SCAN+rVV10's, and its conduction-band bottom 0.09 eV above r²SCAN+rVV10's, whose gap is 1.01 eV with the supercell's settings. These values leave out spin–orbit coupling, which narrows the ground state's gap by 0.02 eV. Unless it is said below, a deep level stays put while those edges move, so its depth changes by that edge's shift.", "The defect is neutral at every Fermi level, with no level in the gap.", "At a charge of 0, it has 6 S at 2.40 Å, where W had 6 S at 2.41 Å.", "When neutral it costs about nothing, so it mixes freely with the host.", "The remaining notes are on the crystal's structure and ground state.", "The crystal's relaxation moved far from the starting structure.", "At its size, the gap in r²SCAN+rVV10 is typically 20 to 40% too narrow, by our tests, and can be under half the real one."]}, "run_times": {"this_property": ["Our DFT code, r²SCAN single point, 2 runs (12 atoms): 4 s (49 k-points) and 21 s (225 k-points) on 4 vCPUs.", "Our DFT code, r²SCAN single point with band energies (12 atoms, 144 k-points, bands at 122 k-points): 8 s on 16 vCPUs (AMD EPYC).", "Our DFT code, r²SCAN single point with band energies, 3 runs (12 atoms, 144 k-points): from 6 s (bands at 21 k-points) to 20 s (bands at 17 k-points) on 4 vCPUs, summing to 34 s.", "Our DFT code, HSE06 single point with band energies (12 atoms, 144 k-points, bands at 1 k-point): 1.9 min on 16 vCPUs (AMD EPYC).", "Our DFT code, HSE06 single point (12 atoms, 144 k-points): 61 s on 16 vCPUs (AMD EPYC).", "Our DFT code, r²SCAN DFPT Γ-point phonons, permittivity and Born charges with their ground state (12 atoms, 144 k-points, further k-points of its own for the field's response): 44 s on 16 vCPUs (AMD EPYC).", "pydefect, finite-size charge corrections, 12 runs: 2 to 4 s each on 4 vCPUs, summing to 38 s.", "Its runs, timed or not, include those on the perfect crystal, and any on an element, but not those behind its hull of competing phases."]}}